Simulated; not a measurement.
{"step": "AlH(CH3)2Cl* + Rh(CO)2* → Rh(CH3)(CO)2* + AlH(CH3)Cl*", "face": "RhAl(110)", "about": "Part of a network of reactions for the thermal atomic layer deposition of RhAl on itself. The slab was cut from the crystal at rev-vdW-DF2's lattice (a = 2.990 Å), and is 6.4 Å thick, with its lowest 50% of atoms held and Al and Rh outermost. In rev-vdW-DF2 it had the lowest surface energy of 8 endings of 5 low-index faces that aren't polar, each in its smallest cell, at chemical potentials midway between those of the film's equilibria with its two neighbouring solids. In rev-vdW-DF2's tests of this slab with Cl, CO and an adatom, a finer k-mesh than the energies' moved an energy of adsorption by up to 0.04 eV (2.3%), a wider cell (where the site was the same) by 0.009 eV (0.5%), and more held layers by 0.06 eV (3.7%), where the percentages are of those energies' mean size.", "method": "Plane-wave PAW DFT in our DFT code. rev-vdW-DF2 made the structures and vibrations, from starts that learned potentials proposed, and r²SCAN+rVV10, optB88-vdW and RPBE are single points on those structures. optB88-vdW is close kin to rev-vdW-DF2, so their agreement shows little, and RPBE has no dispersion, so it binds large fragments too weakly. A star marks what is adsorbed. Each fragment is alone in its cell on a clean face, where a film that grows is crowded and rough. Energies are electronic, with no zero-point energy unless they say so. The slab is Al32Rh32, with its lowest 32 atoms held, in a cell of 1.01 nm² by 25 Å, with a dipole correction. Its k-mesh is 2×2 shifted for structures and 3×3 for energies, which are extrapolated from a Gaussian smearing of 0.2 eV. Each energy had a search for lower electronic states. rev-vdW-DF2's also tested for a magnet, and the other methods have spin only where it found one. Wavenumbers are with the slab held still, so by the reduced mass the stretch of a bond to one of its atoms is too low, by up to about half where that atom is much the lighter. Reactants and products are each at their lowest found, and apart, from runs that aren't among those timed here. Atoms count as bonded within 1.22 times the sum of their covalent radii plus 0.1 Å, and hollows of different stacking aren't told apart.", "search": "The learned potential PET-MAD began 36 scans and 80 guesses with the bonds half made, and refined the lowest, which it also tried at 24 other places. Another learned potential climbed from 32 copies of the lowest tops. A second search began from a low pose of AlH(CH3)2Cl* that DFT had relaxed. DFT tried 2 of the lowest paths, and a lower one may exist. Moves between sites and conformers are taken to be faster than the step. One calculator jumped between all these structures, which is the likely cause of any warning on its trajectory's energy.", "known_errors": ["Against 15 barriers of small molecules on Ru, Rh, Ir and NiAl, derived from measurements (three are those of functionals that match molecular beams, one of them RPBE), the mean absolute error was 0.41 eV (46% of the mean size) in rev-vdW-DF2, 0.50 (55%) in r²SCAN+rVV10, 0.35 (39%) in optB88-vdW and 0.16 (18%) in RPBE. On average rev-vdW-DF2 put the 7 from the gas 0.56 eV (77%) too low, the 5 splittings on the surface 0.29 eV (31%) too low and the 3 recombinations 0.28 eV (22%) too high. In rev-vdW-DF2, 29 differences between them of over 0.2 eV (0.87 on average) were 58% off, and 86% had the right sign. So rev-vdW-DF2 missed our pass mark (0.2 eV and 25%, with differences under 50% off and 85% right in sign). RPBE met it. Trends between faces are barely tested. No measured case had a halogen, a precursor or a large ligand, or was on Mo or a silicide.", "In all 26 whole reactions that were checked against tabulated enthalpies (of metal halides, carbonyls and RuO₄), all four methods put the way from the gaseous precursor to the film too far uphill, by a mean 1.6 to 1.9 eV a molecule (47% to 57% of the mean size). Their spread doesn't show this error, and how it's shared among the steps is unknown.", "A random 162 steps were searched again on PET-MAD alone, about three times as hard and from another seed. In rev-vdW-DF2 its top was over 0.1 eV lower (about 14% of a typical barrier) in 24, and that much higher in 11. Only 10 of the lower ones were converged saddles that lead to the products, and those were at most 0.5 eV lower.", "As a test of the program alone, VASP made r²SCAN+rVV10 single points on the same structures for 1099 steps of smaller fragments without spin. Its barriers differed from our DFT code's by a mean 0.004 eV (0.6% of their mean size), and by at most 0.03."], "outcome": "The top is a saddle that was converged on DFT's forces, with a negative curvature along its mode. DFT relaxations from its two sides gave the structures before and after it. Those could stop at 0.05 eV/Å, so either may be a shelf and no true minimum.", "top_above_the_reactants_eV": {"rev-vdW-DF2": 1.2, "r²SCAN+rVV10": 1.3, "optB88-vdW": 1.12, "RPBE": 1.34, "range": "0.22 eV, 18% of their mean size (0.18 eV without RPBE)"}, "reaction_energy_eV": {"rev-vdW-DF2": 0.2, "r²SCAN+rVV10": 0.3, "optB88-vdW": 0.15, "RPBE": 0.09, "range": "0.21 eV, 114% of their mean size (0.15 eV without RPBE)", "signs": "agree"}, "rates": {"about": "By transition-state theory, at kT/h over the highest in free energy of the top and the two sides, with no tunnelling, diffusion or count of equivalent paths. Where two fragments meet, a constant is per site, and is to be multiplied by both coverages. The adsorbate's atoms vibrate harmonically on a rigid slab, with imaginary modes and those under 50 cm⁻¹ raised to that, which understates the entropy of what is loosely bound.", "°C": [200, 300, 400], "forward": {"rev-vdW-DF2_zero_point_change_to_the_top_eV": 0.01, "rev-vdW-DF2_prefactor_over_the_top_at_300_°C_per_s": "2.1e+12", "log10_rate_constant_per_s": {"rev-vdW-DF2": [-0.7, 1.6, 3.2], "r²SCAN+rVV10": [-1.7, 0.7, 2.4], "optB88-vdW": [0.2, 2.3, 3.8], "RPBE": [-2.1, 0.4, 2.2], "range": [2.3, 1.9, 1.6], "range_without_RPBE": [1.9, 1.6, 1.4]}}, "backward": {"rev-vdW-DF2_zero_point_change_to_the_top_eV": -0.02, "rev-vdW-DF2_prefactor_over_the_top_at_300_°C_per_s": "4.4e+11", "log10_rate_constant_per_s": {"rev-vdW-DF2": [1.1, 3.0, 4.2], "r²SCAN+rVV10": [1.1, 3.0, 4.3], "optB88-vdW": [1.4, 3.2, 4.5], "RPBE": [-1.4, 0.8, 2.5], "range": [2.8, 2.4, 2.0], "range_without_RPBE": [0.3, 0.2, 0.3]}}}, "in_rev-vdW-DF2": {"apart": {"AlH(CH3)2Cl*": "Al to 2 Al and 2 Rh; C to 1 Rh; Cl to 1 Al; H to 1 Rh", "Rh(CO)2*": "Rh to 2 Al and 2 Rh; C to 1 Rh (×2)", "AlH(CH3)Cl*": "Al to 2 Al and 2 Rh; Cl to 1 Al; H to 1 Rh", "Rh(CH3)(CO)2*": "Rh to 2 Al and 2 Rh; C to 1 Rh (×2)"}, "along_the_path": {"before": {"eV_against_the_top_on_the_structures_mesh": -0.65, "parting_Al1–C6_Å": 1.98, "forming_C6–Rh12_Å": 3.2, "bonded": "Al to 1 Rh; Cl to 1 Al; H to 1 Rh; Rh to 2 Al and 2 Rh; C to 1 Rh (×2)"}, "top": {"eV_against_the_top_on_the_structures_mesh": 0.0, "parting_Al1–C6_Å": 2.32, "forming_C6–Rh12_Å": 2.28, "bonded": "Al to 1 Rh; Cl to 1 Al; H to 1 Rh; Rh to 2 Al and 2 Rh; C to 1 Rh (×2)"}, "after": {"eV_against_the_top_on_the_structures_mesh": -0.97, "parting_Al1–C6_Å": 5.85, "forming_C6–Rh12_Å": 2.13, "bonded": "Al to 2 Al and 2 Rh; Cl to 1 Al; H to 1 Rh; Rh to 2 Al and 2 Rh; C to 1 Rh (×2)"}}, "at_the_top": {"bonds_to_the_slab_Å": {"Al1–Rh(s)": [2.6], "Cl10–Al(s)": [2.51], "H11–Rh(s)": [1.64], "Rh12–Al(s)": [2.38, 2.48], "Rh12–Rh(s)": [2.77, 2.83], "C13–Rh(s)": [2.16], "C15–Rh(s)": [2.03]}, "own_bonds_Å": {"Al1–C2": 1.95, "Al1–C6": 2.32, "Al1–H8": 1.92, "Al1–Cl10": 2.28, "Al1–H11": 1.93, "C6–Rh12": 2.28, "Rh12–C13": 1.97, "C13–O14": 1.18, "Rh12–C15": 2.08, "C15–O16": 1.18}, "bader_charge_e": -1.27, "bader_charges_e": {"Al1": 2.18, "C2": -0.74, "C6": -0.43, "Cl10": -0.84, "Rh12": -0.46, "C13": 0.82, "O14": -1.1, "C15": 0.77, "O16": -1.09}, "work_function_eV": {"clean": 5.05, "with_it": 5.1}, "d_band_centre_of_the_bonded_atoms_when_clean_eV": -1.61, "largest_move_of_a_slab_atom_Å": 0.27, "wavenumbers_cm-1": "309i 45 56 72 76 97 103 117 119 132 141 150 165 178 187 203 209 250 287 296 337 348 369 403 411 424 443 602 638 662 674 737 819 1017 1186 1293 1361 1391 1399 1770 1797 1836 2930 2930 3007 3020 3094 3131", "structure_Å": "Al1 0.00 0.00 2.51; C2 0.86 1.28 3.69; H3 0.60 1.09 4.74; H4 0.56 2.31 3.46; H5 1.96 1.21 3.59; C6 0.52 -2.17 3.12; H7 0.23 -2.34 4.16; H8 -0.30 -1.90 2.45; H9 1.55 -1.85 2.94; Cl10 -2.26 0.00 2.75; H11 1.30 -0.58 1.19; Rh12 0.37 -3.97 1.73; C13 2.04 -4.94 2.11; O14 2.74 -5.33 2.97; C15 -1.66 -3.54 1.85; O16 -2.39 -3.74 2.76; Rh(s) 0.29 -0.27 -0.06; Al(s) -2.32 -0.37 0.27; Al(s) 1.19 -2.73 -0.13; Al(s) -0.58 -5.34 -0.10; Rh(s) -1.53 -2.84 -0.04; Rh(s) 2.06 -5.27 -0.03"}}, "notes_on_the_results": {"doubts": ["AlH(CH3)2Cl* is 1.09 eV higher in rev-vdW-DF2 in the lowest pose found with no bond past the usual limit."]}, "run_times": ["a search for a fragment's poses with the learned potential PET-MAD (75 atoms): 332 s on 16 vCPUs (Intel Xeon).", "a search for a step's saddles with the learned potential PET-MAD, 2 runs (80 atoms): 1,456 to 2,156 s each on 16 vCPUs (AMD EPYC).", "rev-vdW-DF2 search for a saddle and its ends in our DFT code, with the learned potential PET-MAD choosing the steps, 3 runs (80 atoms): 981 to 1,019 s each on 16 vCPUs (AMD EPYC, Intel Xeon).", "rev-vdW-DF2 relaxation of a slab in our DFT code (64 atoms): 21 s on 16 vCPUs (AMD EPYC).", "rev-vdW-DF2 single point on a slab in our DFT code, with a search for lower electronic states, 3 runs (64 to 80 atoms): 12 to 472 s each on 16 vCPUs (AMD EPYC, Intel Xeon).", "r²SCAN+rVV10 single point on a slab in our DFT code, with a search for lower electronic states, 2 runs (64 to 80 atoms): 72 to 98 s each on 16 vCPUs (AMD EPYC).", "optB88-vdW single point on a slab in our DFT code, with a search for lower electronic states, 2 runs (64 to 80 atoms): 21 to 40 s each on 16 vCPUs (AMD EPYC).", "RPBE single point on a slab in our DFT code, with a search for lower electronic states, 2 runs (64 to 80 atoms): 18 to 44 s each on 16 vCPUs (AMD EPYC, Intel Xeon).", "searches for saddles and their ends with a learned potential, and not DFT (80 atoms): 34 s on one shared H100.", "rev-vdW-DF2 force constants of an adsorbate by finite differences in our DFT code, 3 runs (80 atoms): 485 to 588 s each on 16 vCPUs (Intel Xeon)."]}